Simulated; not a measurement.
{"formula": "VZnGa", "space_group": "P4/nmm", "property": "electric field gradients and quadrupole couplings", "method": {"name": "r²SCAN", "program": "dft", "known_error": "In our tests on 74 crystals, none a known magnet or with a U, 83 quadrupole couplings lay typically 10% from the measured ones, but small ones can be far off, and in four salts with nearly degenerate d orbitals Fe's Mössbauer splittings were mostly 1.6 to 3 times too large."}, "notes": ["The gradients are for atoms at rest. Vzz is the tensor's principal value of largest size. A coupling is the size of eQVzz/h, for the isotope's tabulated quadrupole moment Q (Stone, IAEA, INDC(NDS)-0833, 2021).", "The gradients are those of the magnetic state, whose order, uneven filling of the orbitals or slight distortion can give a site a gradient or an asymmetry that the structure's symmetry forbids. Where it makes a site's atoms differ, the largest is given. An NQR line leaves out the hyperfine field of that order, which would split it."], "caution": "Some of these results are doubtful; see the notes after them.", "structure": {"origin_choice": 2, "cell": {"a": 3.273, "c": 8.2}, "sites": [["V", "2c", 0.25, 0.25, 0.0743], ["Zn", "2c", 0.25, 0.25, 0.4142], ["Ga", "2c", 0.25, 0.25, 0.7538]], "relaxed_in": "r²SCAN", "starting_structure": "a calculated one from the Alexandria database"}, "values": {"sites": {"V": {"Vzz_1e21_V_per_m2": 0.55, "asymmetry": 0.0, "isotope": "51V", "quadrupole_coupling_size_MHz": 0.687, "highest_NQR_line_MHz": 0.147}, "Zn": {"Vzz_1e21_V_per_m2": -5.92, "asymmetry": 0.0, "isotope": "67Zn", "quadrupole_coupling_size_MHz": 17.5, "highest_NQR_line_MHz": 5.24}, "Ga": {"Vzz_1e21_V_per_m2": -4.29, "asymmetry": 0.0, "Vzz_axis": "along c (along its bonds to V and Zn)", "isotope": "69Ga", "quadrupole_coupling_size_MHz": 17.8, "highest_NQR_line_MHz": 8.88}}}, "ground_state": {"method": "r²SCAN", "program": "dft", "energy_above_hull_meV_per_atom": 107, "magnetic_order": "antiferromagnetic"}, "notes_on_the_results": {"notes": ["By Löwdin's projections, Ga's p orbital along the axis of Vzz holds 1.09 electrons, and the two across it 0.88 each on average. These counts move charge from anions to cations, so they compare only between sites with like neighbours, and to about 0.03 electron. In our tests such counts followed large changes of a gradient, but not always those of about 10%.", "At V and Zn, a coarser mesh of k-points may change the gradient by up to a quarter, or by 0.04 × 10²¹ V/m² where it is small.", "The remaining notes are on the crystal's structure and ground state.", "Only some starts reach its moments, and DFT often gives such a metal moments that the real one lacks, so this one's may not be real."]}, "run_times": {"this_property": ["r²SCAN single point with electric field gradients, 2 runs (6 atoms, spin-polarised): 39 s (2,250 k-points) and 1.8 min (4,410 k-points) on 16 vCPUs (AMD EPYC).", "r²SCAN single point (6 atoms, 968 k-points, spin-polarised): 1.7 min on 4 vCPUs (AMD EPYC).", "Together these used 46 vCPU-minutes."]}}